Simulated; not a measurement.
{"formula": "NbMnIrAl", "space_group": "F-43m", "property": "band gap", "method": {"name": "HSE06, without phonons or spin–orbit coupling, but for the values that name the coupling", "program": "dft", "known_error": "In our tests on eight compounds of Cr, Fe, Co or Ni without moments, HSE06's gap was always wider than the measured one, by 0.5 to 2.3 eV, about as much as it lay above plain r²SCAN's."}, "notes": ["In our tests on eight semiconductors of Ru or Ir, HSE06's gaps were 0.3 eV wider than measured on average, and r²SCAN's were the nearer in six.", "The change that spin–orbit coupling makes to the gap is from HSE06 made self-consistent with it."], "caution": "The crystal's structure or ground state is in some doubt; see the notes after the results.", "structure": {"cell": {"a": 6.087}, "sites": [["Nb", "4a", 0, 0, 0], ["Mn", "4c", 0.25, 0.25, 0.25], ["Ir", "4d", 0.75, 0.75, 0.75], ["Al", "4b", 0.5, 0.5, 0.5]], "relaxed_in": "r²SCAN", "starting_structure": "a calculated one from the Open Quantum Materials Database"}, "values": {"band_gap_eV": 0.67, "gap_type": "indirect", "valence_top_at": "Γ", "conduction_bottom_at": "X", "least_direct_gap_eV": 0.93, "least_direct_gap_at": "X", "band_gap_with_spin_orbit_eV": 0.67, "least_direct_gap_with_spin_orbit_eV": 0.9}, "ground_state": {"method": "r²SCAN", "program": "dft", "energy_above_hull_meV_per_atom": 56, "band_gap_eV": 0.0, "band_gap_with_spin_orbit_eV": 0.0, "magnetic_order": "none"}, "notes_on_the_results": {"notes": ["The structure was relaxed as a metal's, since r²SCAN leaves it no gap.", "The remaining notes are on the crystal's structure and ground state.", "The ground state's bands, in r²SCAN, touch or overlap only slightly, and that functional can close a real gap."]}, "run_times": {"this_property": ["HSE06 single point with band energies, 2 runs (4 atoms, 7×7×7 k-mesh): 12 s (bands at 3 k-points) and 13 s (bands at 2 k-points) on 16 vCPUs (AMD EPYC).", "HSE06+SOC single point with band energies, 2 runs (4 atoms, 7×7×7 k-mesh): 70 s (bands at 1 k-point) and 2.6 min (bands at 3 k-points) on 16 vCPUs (AMD EPYC).", "Together these used 67 vCPU-minutes."]}}